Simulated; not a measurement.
{"material": "amorphous SiO₂/largely crystalline HfO₂ with an oxide layer of 75% Ta and 25% Y", "family": "dipole layers between amorphous silica and largely crystalline hafnia", "design": {"dopant": "Ta", "codopant": "Y", "share": 25}, "added_cations_1e14_per_cm2": {"Ta": 5.44, "Y": 1.81}, "method": "Learned potentials made this structure. NEP89 quenched the two films, and PET-MAD relaxed them, and then, with every mass set to 25 u, melted the middle of the stack at 5000 K, held it at 3200 K for 4.5 ps, cooled it to 1400 K in 9 ps and then to 100 K, and relaxed it. r²SCAN at 500 eV (PAW, Γ point, dipole correction) then relaxed it for up to 12 steps, towards 0.12 eV/Å. Atoms tagged 0 stayed where the potentials put them, and those tagged 2 moved as one body. The undoped stacks' and crystalline oxides' values were calculated beforehand in the DFT code, with the same PAW files. A threshold shift is the vacuum step of a blank, which is the same stack with a layer of HfO₂, less this stack's.", "check_against_measurements": "This method missed its check: for six elements, differences between mean shifts were 0.32 V off, where 0.25 was allowed and predicting no change gives 0.44. That supports a large change's direction, and not its size. The other quantities are unchecked. Measured with Y alone, in other stacks: −0.14 V for 0.1 nm of its oxide, and −0.22 V for 0.7 nm (Zheng et al., IEEE Transactions on Electron Devices, 2022).", "limits": "There is no silicon channel, gate metal or fixed charge, and the layer was put at the interface by hand. The potentials have no explicit long-range electrostatics. PET-MAD's energies favour large dipoles more than r²SCAN's do, so it probably exaggerates differences between layers. The slab's free faces can set its gap. The melt's height is fixed by an assumed volume for each oxide, which the added thickness mostly repeats.", "note": "This is one small glass. Its step scatters from glass to glass by 0.6 to 1.2 V, depending on the layer, so only the mean of many is a prediction. A state's shares are as the DFT code divides it among the atoms, and another division would give other shares.", "zero_of_the_shifts": "The blank only adds HfO₂ to HfO₂, which should shift nothing, yet its vacuum step lies 0.26 ± 0.05 V from that of the stack with no layer, for an unknown cause. So the zero of these shifts is unsure by about that much, and those from the blank were mostly more negative than the measured ones. This layer's mean shift is negative from the blank and positive from the stack with no layer, so the calculation doesn't show which way it moves a threshold.", "threshold_shift_of_all_cells_V": {"mean": -0.207, "standard_error": 0.069, "cells": 126, "mean_from_the_stack_with_no_layer": 0.056}, "r2SCAN": {"vacuum_step_hafnia_less_silica_eV": -2.172, "slab_gap_eV": 3.597, "highest_filled_state_shares": {"Si": 0.03, "O": 0.95, "Hf": 0.0, "Ta": 0.0, "Y": 0.02}, "lowest_empty_state_shares": {"Si": 0.0, "O": 0.36, "Hf": 0.1, "Ta": 0.53, "Y": 0.0}, "threshold_shift_V": 0.567, "largest_force_left_eV_per_angstrom": 0.083, "dopants": {"Ta": {"effective_coordination_number": 4.98, "oxygen_bond_angstrom": 1.939, "share_of_its_oxygens_on_Si": 0.1, "share_of_its_oxygens_on_Hf": 0.87}, "Y": {"effective_coordination_number": 5.07, "oxygen_bond_angstrom": 2.247, "share_of_its_oxygens_on_Si": 0.45, "share_of_its_oxygens_on_Hf": 0.45}}, "Si_O_Si_bridges": 44, "oxygens_on_one_Si": 8, "O_O_bonds": 0}, "structure_from_the_learned_potentials": {"cell_angstrom": [10.5, 10.5, 30.0], "elements": "Si Si O O Si O O Si O Si Si Si O O O O Si Si O O O O Si O O O O O Si O Si O O O O O Si O Si O Si O O O O O O O O O Si O Si Si Si Si O Si O O O O O Si Si O O O O O O Si O Hf O Hf O O O O O O O O O Hf O Hf Hf O O O O O O Hf Hf O Hf Hf O O O O O O Hf Hf O Hf Hf Hf O O Hf O Hf O O Hf O Hf O O Hf Hf O Hf O O O O O O Hf O O O O Hf O Hf O O O O O O Ta O O O O O Ta O Ta O Ta Y O O O Ta O Y O Ta O O", "tags": "01100001000110100010110101011010010101101011100000010111000111101101010122212111112121121221121211112112222111212221222222221211222111221122111111111111111111111111111111", "positions_angstrom": [[4.136, 7.156, 6.55], [7.683, 9.69, 12.154], [7.698, 2.706, 11.346], [8.192, 3.64, 8.869], [0.783, 10.255, 6.202], [3.46, 0.611, 9.235], [5.888, 6.121, 8.769], [3.992, 5.454, 12.573], [10.328, 5.417, 8.147], [1.398, 2.364, 6.696], [1.23, 7.497, 6.122], [6.488, 7.14, 13.587], [9.141, 9.412, 11.488], [1.045, 3.868, 6.272], [2.783, 2.766, 10.443], [9.166, 0.664, 9.068], [3.33, 0.616, 7.627], [4.938, 7.411, 9.166], [6.57, 7.859, 17.678], [4.761, 0.127, 7.088], [5.914, 1.909, 13.115], [7.668, 6.031, 13.426], [5.347, 4.935, 7.747], [3.156, 0.528, 11.929], [4.253, 4.158, 8.656], [6.848, 8.362, 12.563], [7.31, 9.97, 7.303], [1.501, 6.328, 9.909], [10.18, 8.194, 11.273], [4.71, 5.647, 6.431], [8.698, 3.57, 10.447], [0.608, 2.029, 8.077], [0.932, 1.259, 5.567], [1.083, 0.7, 10.298], [3.703, 7.352, 8.109], [4.43, 4.731, 11.2], [5.804, 9.42, 7.372], [5.347, 2.376, 10.451], [9.128, 5.71, 12.781], [8.168, 1.87, 6.922], [10.485, 1.528, 9.48], [9.794, 10.191, 6.799], [8.061, 10.368, 13.602], [6.804, 0.23, 11.297], [2.634, 6.325, 12.329], [0.265, 6.257, 5.678], [1.03, 7.616, 7.751], [5.348, 8.243, 6.304], [2.071, 10.156, 7.221], [5.714, 8.797, 8.875], [7.937, 3.423, 7.295], [10.115, 2.809, 10.379], [8.584, 0.428, 7.546], [2.647, 1.117, 10.551], [4.201, 3.502, 10.167], [2.396, 7.182, 10.961], [6.418, 3.913, 7.118], [10.377, 4.962, 6.585], [2.784, 7.264, 5.694], [3.966, 7.51, 10.513], [1.323, 8.418, 11.316], [8.97, 4.915, 11.355], [2.138, 5.179, 15.745], [0.256, 6.779, 8.916], [6.372, 1.804, 11.588], [5.123, 6.466, 13.088], [2.973, 2.084, 6.998], [9.729, 7.627, 9.793], [0.846, 8.879, 5.351], [9.859, 7.111, 12.421], [8.918, 4.305, 6.34], [9.524, 0.071, 14.365], [3.456, 0.354, 24.585], [10.076, 7.351, 23.121], [5.942, 2.102, 22.821], [8.197, 5.584, 20.503], [5.94, 5.601, 22.828], [6.663, 2.231, 19.117], [4.305, 1.931, 18.825], [4.739, 10.118, 15.103], [4.397, 5.47, 18.856], [7.314, 3.906, 20.943], [0.69, 9.1, 22.829], [3.656, 7.5, 16.881], [0.688, 5.602, 22.834], [9.214, 2.265, 16.947], [9.011, 1.399, 15.185], [2.163, 2.102, 24.213], [3.296, 9.047, 20.43], [8.704, 3.85, 24.59], [8.665, 2.107, 22.625], [1.707, 5.602, 18.539], [9.71, 0.388, 20.96], [3.418, 2.109, 22.629], [4.418, 9.454, 18.751], [10.075, 3.852, 23.118], [3.156, 2.205, 20.501], [1.931, 4.107, 20.568], [10.5, 5.501, 15.881], [8.139, 2.171, 20.569], [5.94, 9.101, 22.826], [10.441, 3.849, 17.066], [9.898, 3.764, 20.941], [3.416, 9.1, 22.632], [3.454, 3.851, 24.587], [8.662, 5.601, 22.633], [2.162, 5.6, 24.218], [0.477, 0.37, 19.4], [2.097, 0.263, 20.622], [8.357, 8.928, 20.572], [2.162, 9.1, 24.216], [5.096, 8.929, 16.639], [8.704, 0.354, 24.58], [8.703, 7.351, 24.591], [7.411, 9.1, 24.214], [9.834, 7.353, 20.99], [10.079, 0.352, 23.113], [6.263, 3.85, 24.639], [3.413, 5.601, 22.631], [7.413, 2.102, 24.21], [3.453, 7.351, 24.586], [4.828, 0.352, 23.115], [6.265, 0.353, 24.639], [1.013, 3.85, 24.645], [0.429, 7.33, 19.232], [7.411, 5.6, 24.216], [7.024, 5.05, 18.369], [5.614, 3.488, 17.733], [1.016, 0.352, 24.639], [1.013, 7.354, 24.649], [6.263, 7.352, 24.642], [1.94, 9.421, 15.697], [7.332, 2.79, 16.704], [4.596, 0.4, 20.926], [4.825, 3.851, 23.114], [8.665, 9.098, 22.631], [1.498, 9.171, 18.614], [4.472, 7.399, 21.022], [0.691, 2.103, 22.826], [4.826, 7.349, 23.115], [0.361, 7.286, 16.992], [3.414, 5.663, 20.572], [7.269, 7.316, 20.455], [2.056, 7.36, 20.416], [9.599, 9.337, 15.466], [6.288, 7.555, 15.174], [7.194, 0.112, 20.278], [5.27, 5.242, 16.416], [6.879, 6.25, 16.877], [10.041, 5.098, 14.001], [9.451, 2.32, 19.007], [4.969, 2.607, 15.832], [8.592, 5.991, 16.202], [1.453, 2.205, 19.156], [3.355, 3.466, 15.323], [9.585, 8.977, 18.986], [0.517, 9.222, 16.73], [3.746, 4.314, 13.693], [3.252, 5.743, 17.336], [2.567, 0.164, 13.918], [6.196, 0.11, 17.347], [3.432, 3.748, 17.291], [9.765, 5.547, 19.133], [5.635, 0.523, 19.137], [0.388, 0.174, 13.594], [6.438, 1.186, 15.026], [2.288, 2.085, 14.918], [0.469, 3.909, 19.351], [10.478, 0.544, 17.367], [4.383, 3.818, 21.014]]}, "structure_after_r2SCAN": {"cell_angstrom": [10.5, 10.5, 30.0], "elements": "Si Si O O Si O O Si O Si Si Si O O O O Si Si O O O O Si O O O O O Si O Si O O O O O Si O Si O Si O O O O O O O O O Si O Si Si Si Si O Si O O O O O Si Si O O O O O O Si O Hf O Hf O O O O O O O O O Hf O Hf Hf O O O O O O Hf Hf O Hf Hf O O O O O O Hf Hf O Hf Hf Hf O O Hf O Hf O O Hf O Hf O O Hf Hf O Hf O O O O O O Hf O O O O Hf O Hf O O O O O O Ta O O O O O Ta O Ta O Ta Y O O O Ta O Y O Ta O O", "tags": "01100001000110100010110101011010010101101011100000010111000111101101010122212111112121121221121211112112222111212221222222221211222111221122111111111111111111111111111111", "positions_angstrom": [[4.136, 7.156, 6.55], [7.667, 9.723, 12.039], [7.71, 2.746, 11.343], [8.192, 3.64, 8.869], [0.783, 10.255, 6.202], [3.46, 0.611, 9.235], [5.888, 6.121, 8.769], [3.992, 5.472, 12.512], [10.328, 5.417, 8.147], [1.398, 2.364, 6.696], [1.23, 7.497, 6.122], [6.485, 7.187, 13.453], [9.144, 9.454, 11.422], [1.045, 3.868, 6.272], [2.79, 2.776, 10.452], [9.166, 0.664, 9.068], [3.33, 0.616, 7.627], [4.938, 7.411, 9.166], [6.639, 8.007, 17.511], [4.761, 0.127, 7.088], [5.871, 1.968, 13.008], [7.651, 6.063, 13.324], [5.347, 4.935, 7.747], [3.193, 0.539, 11.887], [4.253, 4.158, 8.656], [6.826, 8.383, 12.401], [7.31, 9.97, 7.303], [1.497, 6.328, 9.908], [10.185, 8.234, 11.238], [4.71, 5.647, 6.431], [8.717, 3.586, 10.424], [0.608, 2.029, 8.077], [0.932, 1.259, 5.567], [1.082, 0.703, 10.296], [3.703, 7.352, 8.109], [4.46, 4.74, 11.162], [5.804, 9.42, 7.372], [5.374, 2.396, 10.353], [9.123, 5.752, 12.698], [8.168, 1.87, 6.922], [10.484, 1.53, 9.474], [9.794, 10.191, 6.799], [8.018, 10.396, 13.494], [6.8, 0.274, 11.193], [2.618, 6.317, 12.298], [0.265, 6.257, 5.678], [1.03, 7.616, 7.751], [5.348, 8.243, 6.304], [2.071, 10.156, 7.221], [5.714, 8.797, 8.875], [7.937, 3.423, 7.295], [10.122, 2.808, 10.381], [8.584, 0.428, 7.546], [2.644, 1.13, 10.528], [4.204, 3.503, 10.143], [2.39, 7.198, 10.942], [6.418, 3.913, 7.118], [10.377, 4.962, 6.585], [2.784, 7.264, 5.694], [3.963, 7.518, 10.51], [1.328, 8.439, 11.293], [8.986, 4.962, 11.28], [2.141, 5.27, 15.622], [0.256, 6.779, 8.916], [6.377, 1.843, 11.502], [5.105, 6.495, 13.039], [2.973, 2.084, 6.998], [9.725, 7.633, 9.78], [0.846, 8.879, 5.351], [9.848, 7.17, 12.403], [8.918, 4.305, 6.34], [9.494, 0.137, 14.218], [3.297, 0.487, 24.345], [9.917, 7.484, 22.881], [5.783, 2.235, 22.581], [8.065, 5.684, 20.219], [5.781, 5.734, 22.588], [6.628, 2.338, 18.895], [4.272, 2.046, 18.61], [4.747, 10.232, 14.941], [4.412, 5.765, 18.699], [7.202, 4.019, 20.728], [0.532, 9.233, 22.589], [3.683, 7.642, 16.625], [0.53, 5.735, 22.594], [9.239, 2.401, 16.73], [8.969, 1.477, 15.01], [2.004, 2.236, 23.973], [3.178, 9.189, 20.188], [8.546, 3.984, 24.35], [8.507, 2.24, 22.386], [1.781, 5.771, 18.439], [9.605, 0.522, 20.726], [3.26, 2.242, 22.389], [4.376, 9.571, 18.518], [9.917, 3.985, 22.878], [3.075, 2.334, 20.257], [1.792, 4.212, 20.415], [10.531, 5.621, 15.737], [8.066, 2.302, 20.344], [5.782, 9.234, 22.586], [10.469, 3.981, 16.923], [9.745, 3.853, 20.704], [3.258, 9.233, 22.392], [3.295, 3.984, 24.348], [8.504, 5.734, 22.393], [2.003, 5.733, 23.978], [0.41, 0.519, 19.195], [1.992, 0.42, 20.433], [8.265, 9.036, 20.316], [2.003, 9.233, 23.976], [5.134, 9.045, 16.445], [8.546, 0.487, 24.34], [8.544, 7.484, 24.351], [7.252, 9.233, 23.974], [9.712, 7.499, 20.76], [9.92, 0.485, 22.873], [6.105, 3.983, 24.399], [3.254, 5.734, 22.391], [7.254, 2.236, 23.97], [3.294, 7.484, 24.346], [4.67, 0.485, 22.875], [6.107, 0.486, 24.399], [0.854, 3.983, 24.405], [0.369, 7.461, 19.062], [7.252, 5.733, 23.976], [7.039, 5.214, 18.25], [5.628, 3.593, 17.555], [0.857, 0.486, 24.399], [0.854, 7.487, 24.409], [6.104, 7.485, 24.402], [1.932, 9.48, 15.558], [7.368, 2.959, 16.522], [4.485, 0.524, 20.69], [4.666, 3.984, 22.874], [8.506, 9.231, 22.391], [1.481, 9.302, 18.466], [4.336, 7.548, 20.787], [0.532, 2.236, 22.586], [4.667, 7.482, 22.875], [0.381, 7.384, 16.838], [3.266, 5.812, 20.327], [7.169, 7.44, 20.244], [1.92, 7.527, 20.3], [9.573, 9.405, 15.32], [6.316, 7.667, 15.024], [7.099, 0.224, 20.08], [5.305, 5.364, 16.264], [6.904, 6.392, 16.714], [10.027, 5.108, 13.906], [9.417, 2.407, 18.779], [4.955, 2.684, 15.74], [8.614, 6.085, 16.069], [1.423, 2.34, 18.908], [3.319, 3.538, 15.257], [9.549, 9.111, 18.741], [0.495, 9.327, 16.575], [3.751, 4.306, 13.608], [3.303, 5.915, 17.174], [2.563, 0.262, 13.848], [6.204, 0.233, 17.154], [3.478, 3.922, 17.199], [9.757, 5.672, 18.936], [5.568, 0.627, 18.928], [0.369, 0.259, 13.472], [6.453, 1.304, 14.898], [2.229, 2.157, 14.922], [0.388, 4.017, 19.159], [10.484, 0.672, 17.146], [4.255, 3.962, 20.755]]}, "run_times": ["melt and quench of 2 cells with the learned potential PET-MAD, 64 runs (170 atoms): 2,291 to 6,774 s each on 4 vCPUs (AMD EPYC, Intel Xeon).", "r²SCAN relaxation, 128 runs (170 atoms): 118 to 1,296 s each on 16 vCPUs (AMD EPYC, Intel Xeon).", "HSE06 single point, 4 runs (170 atoms): 442 to 1,157 s each on 16 vCPUs (AMD EPYC)."]}